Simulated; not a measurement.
{"formula": "K3Ag2MnCl9", "space_group": "P-3m1", "property": "orbital make-up of the electronic states", "method": {"name": "r²SCAN+U+rVV10 (U = 1.7 eV on Mn), with Löwdin's projections of the states", "program": "our DFT code", "known_error": "In our tests on eleven compounds of Cr to Ni, VASP's U, which acts on other orbitals than our DFT code's, gave the d states 1 to 9 points more of the valence edge, in one made the lowest empty state another band's, and moved the d states' centre up by up to 0.4 eV and the anion's p down by up to 0.6 in the five where those were compared, while another choice of orbitals often changes a share by 10 to 60% of itself."}, "notes": ["Our DFT code projects the states on free atoms' orbitals, made orthogonal by Löwdin's method, and our own script averages over energy, so counts and shares are approximate.", "A shell's centre is the mean energy of the middle 80% of its filled states, over all its element's atoms, and its marks are the means around their 10% and 90% points. Its count includes its share of the bonds, so a formally empty shell has one too.", "Energies are from the Fermi level, and states are counted down to −12 eV, or −17 for K 3p and Cl 3p. A shell may have gaps between its marks, so its centre is a mean and needn't be a level. Weight in a distant band can pull a mark far out, and the centre too.", "The U lowers the filled states of the shell that it acts on and raises the empty ones, so these figures depend on its size.", "Densities of states are of both spins, and are converged to about 5%, except beside narrow peaks and in dips. Those at the Fermi level are averaged over about 0.1 eV, so beside a steep edge they take in its tail.", "The empty d shell of K isn't projected on, though those of Ca, Sr and Ba are. So the other atoms' figures take in part of that weight, and can read up to about a fifth higher than they would beside one of those three.", "The rest of the states lies in shells that aren't named, such as most elements' outer s, or in no orbital, as between the atoms. Most metals' empty p shells aren't projected on, so their neighbours' counts and shares take in part of that weight.", "The remaining notes are on the crystal's structure and ground state.", "r²SCAN+U+rVV10 can choose the wrong magnetic order, or give one to a crystal that really has none."], "caution": "The crystal's structure or ground state is in some doubt; see the notes after the results.", "values": {"filled_shells": {"K 3p": {"electrons_per_atom": 6.0, "centre_eV": -12.81, "lower_mark_eV": -12.8, "upper_mark_eV": -12.8}, "Ag 4d": {"electrons_per_atom": 9.6, "centre_eV": -3.45, "lower_mark_eV": -5.0, "upper_mark_eV": -1.5}, "Mn 3d": {"electrons_per_atom": 5.1, "centre_eV": -3.73, "lower_mark_eV": -5.0, "upper_mark_eV": -1.6}, "Cl 3p": {"electrons_per_atom": 5.6, "centre_eV": -2.63, "lower_mark_eV": -4.8, "upper_mark_eV": -1.4}}, "states_at_the_fermi_level_per_eV_per_atom": 0.3, "mean_states_per_eV_per_atom_in_ranges_from_the_fermi_level": {"−1.5 to 0 eV": 0.39, "−0.3 to 0 eV": 0.23, "0 to 0.3 eV": 0.2, "0 to 1.5 eV": 0.088}, "shares_at_the_fermi_level_percent": {"Cl 3p": 59, "Ag 4d": 34, "Mn 3d": 3, "the rest": 3}, "states_at_the_fermi_level_per_eV_per_atom_of_its_element": {"Ag 4d": 0.77, "Mn 3d": 0.16, "Cl 3p": 0.29}}, "structure": {"cell": {"a": 7.074, "c": 8.7}, "sites": [["K", "1a", 0, 0, 0], ["K", "2d", "1/3", "2/3", 0.3258], ["Ag", "2d", "1/3", "2/3", 0.8312], ["Mn", "1b", 0, 0, 0.5], ["Cl", "3e", 0.5, 0, 0], ["Cl", "6i", 0.1622, 0.8378, 0.6605]], "relaxed_in": "r²SCAN+U+rVV10 (U = 1.7 eV on Mn)", "starting_structure": "a calculated one from the Alexandria database"}, "ground_state": {"method": "r²SCAN+U+rVV10", "program": "our DFT code", "energy_above_hull_meV_per_atom": 20, "magnetic_order": "antiferromagnetic"}, "notes_on_the_results": {"notes": ["Within 1.5 eV of the Fermi level the density of states, per eV and atom and averaged over about 0.1 eV, is highest (1.64) at the lower end of that range. Within 1.5 eV of the Fermi level it is lowest (0.000) at the upper end of that range.", "The remaining notes are on the crystal's structure and ground state.", "The electrons with a U may settle in several states, and this is the lowest that a search found in this cell.", "The ground state's Fermi level lies about 0.6 eV below a gap of about 2.9 eV, with 4 holes between them for every 30 atoms.", "The crystal comes out as a metal with its U, which suits insulators: a U favours moments, and an order of charges or orbitals that would open a gap can be missed."]}, "run_times": {"this_property": ["Our DFT code, r²SCAN+U+rVV10 single point with density of states (30 atoms, 108 k-points, 484-point k-mesh for the density of states, spin-polarised): 3.4 min on 16 vCPUs (Intel Xeon)."]}}